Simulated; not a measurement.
{"formula": "Ag2V3SbS6", "space_group": "Amm2", "property": "band gap", "method": {"name": "HSE06, without phonons or spin–orbit coupling", "program": "dft", "known_error": "In our tests HSE06 left no gap in two magnets that are measured to have one of about 1 eV or more."}, "notes": ["The calculation keeps the crystal's symmetry, so it could miss a gap that needs orbitals or charges to order, or atoms to pair.", "The remaining notes are on the crystal's structure and ground state.", "Without a U, r²SCAN can turn an insulating sulfide or selenide with moments into a metal, as r²SCAN did GaV₄S₈ in our tests, though most such metals had no gap in HSE06 either."], "caution": "Some of these results are doubtful; see the notes after them.", "values": {"band_gap_eV": 0.0, "sizes_of_the_largest_moments_within_atomic_spheres_μB": {"V": 1.14}}, "structure": {"cell": {"a": 8.123, "b": 9.507, "c": 5.522}, "sites": [["Ag", "4d", 0, 0.1731, 0], ["V", "2b", 0.5, 0, 0.1184], ["V", "4e", 0.5, 0.1697, 0.6291], ["Sb", "2a", 0, 0, 0.4547], ["S", "4c", 0.3274, 0, 0.4576], ["S", "8f", 0.3189, 0.1669, 0.9601]], "relaxed_in": "r²SCAN", "starting_structure": "a calculated one, made by putting other elements into a structure from the Materials Project or the Crystallography Open Database and relaxing it with the learned potential PET-OMat"}, "ground_state": {"method": "r²SCAN", "program": "dft", "energy_above_hull_meV_per_atom": 57, "band_gap_eV": 0.0, "band_gap_with_spin_orbit_eV": 0.0, "magnetic_order": "antiferromagnetic", "kind_of_order_is_decided_in_this_method": false}, "notes_on_the_results": {"notes": ["HSE06's state is the lower of two that were found with the d or f orbitals filled differently, by 2 meV per atom.", "HSE06's run for the gap ends with other moments than the ground state's: the net moment per formula unit goes from 0.00 to 0.36 μB.", "The remaining notes are on the crystal's structure and ground state.", "The crystal's relaxation began in space group P-62m with 12 atoms in the primitive cell, and didn't keep that symmetry.", "The magnetic order is undecided, since the lowest states are too close to rank with confidence. DFT often gives a metal weak moments that the real one lacks, so this one's may not be real."]}, "run_times": {"this_property": ["HSE06 single point with band energies, 2 runs (24 atoms, 54 k-points, bands at 14 k-points, spin-polarised): 26 to 35 min each on 32 vCPUs (AMD EPYC).", "PBEsol+U single point, 3 runs (24 atoms, 8 k-points, spin-polarised): 13 to 44 s each on 4 vCPUs (AMD EPYC), summing to 71 s.", "PBEsol+U search for the lowest filling of the orbitals (24 atoms, 8 k-points, spin-polarised, light settings): 1.9 min on 4 vCPUs (AMD EPYC).", "PBEsol+U single point, 3 runs (24 atoms, 8 k-points, spin-polarised): 44 to 51 s each on 4 vCPUs (AMD EPYC), summing to 2.3 min.", "Together these used 33 vCPU-hours."]}}